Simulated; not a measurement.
{"formula": "C5H8N4O2", "space_group": "Pca2_1", "property": "band gap", "method": {"name": "HSE06, without phonons or spin–orbit coupling, but for the values that name the coupling", "program": "dft", "known_error": "In our tests on crystals of molecules or rare-gas atoms, HSE06's gap was 2 to 4.6 eV narrower than our G₀W₀'s and 3.8 narrower than one measured band gap, though 0.3 above one edge of absorption."}, "notes": ["Coordinates of k are in the reciprocal axes of the conventional cell."], "values": {"band_gap_eV": 6.4, "gap_type": "direct", "valence_top_at": "zone-boundary point k = (0, 0.5, 0)", "conduction_bottom_at": "zone-boundary point k = (0, 0.5, 0)", "least_direct_gap_eV": 6.4, "band_gap_with_spin_orbit_eV": 6.4}, "structure": {"cell": {"a": 9.671, "b": 10.93, "c": 6.395}, "sites": [["C", "4a", 0.0302, 0.1784, 0], ["C", "4a", 0.0639, 0.0468, 0], ["C", "4a", 0.122, 0.584, 0.1825], ["C", "4a", 0.1245, 0.2556, 0.1332], ["C", "4a", 0.1604, 0.4576, 0.2549], ["H", "4a", 0.0128, 0.6023, 0.2109], ["H", "4a", 0.0382, 0.2129, 0.8399], ["H", "4a", 0.0771, 0.8086, 0.5484], ["H", "4a", 0.1341, 0.4421, 0.4188], ["H", "4a", 0.1419, 0.5957, 0.0158], ["H", "4a", 0.182, 0.6527, 0.2668], ["H", "4a", 0.211, 0.0336, 0.4943], ["H", "4a", 0.2299, 0.4376, 0.7342], ["O", "4a", 0.0808, 0.3716, 0.1312], ["O", "4a", 0.2259, 0.2201, 0.2254], ["N", "4a", 0.0278, 0.0434, 0.4977], ["N", "4a", 0.0448, 0.8512, 0.9886], ["N", "4a", 0.1757, 0.8742, 0.9859], ["N", "4a", 0.1894, 0.9962, 0.9925]], "relaxed_in": "r²SCAN+rVV10", "starting_structure": "a measured one from the Crystallography Open Database"}, "ground_state": {"method": "r²SCAN+rVV10", "program": "dft", "energy_above_hull_meV_per_atom": 258, "band_gap_eV": 5.21, "magnetic_order": "none"}, "notes_on_the_results": {"notes": ["Spin–orbit coupling doesn't change the gap in r²SCAN on this structure, and so is taken not to change HSE06's.", "The remaining notes are on the crystal's structure and ground state.", "Its volume ends 5% smaller than in the measured structure from which it began. The calculation leaves out thermal and zero-point expansion."]}, "run_times": {"this_property": ["HSE06 single point with band energies (76 atoms, 12 k-points, bands at 6 k-points): 33 s on 32 vCPUs (AMD EPYC).", "r²SCAN single point, 2 runs (76 atoms): 7 s (16 k-points) and 14 s (60 k-points) on 16 vCPUs (AMD EPYC).", "r²SCAN single point with band energies, 2 runs (76 atoms, 16 k-points): 29 s (bands at 25 k-points) and 38 s (bands at 54 k-points) on 16 vCPUs.", "r²SCAN+SOC single point with band energies (76 atoms, 16 k-points, with a search for the band edges over many further k-points): 7.0 min on 16 vCPUs (Intel Xeon).", "Together these used 2.6 vCPU-hours.", "Of these, the runs added for a study of the band edges with spin–orbit coupling (methods run: r²SCAN, r²SCAN+SOC) used 2.3 vCPU-hours.", "A calculation may also rest on runs that weren't added for it."]}}